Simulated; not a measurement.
{"formula": "SrCaP2", "space_group": "P-62m", "property": "point defect", "of": {"defect": "interstitial H"}, "method": {"name": "r²SCAN+rVV10 supercell at one k-point, searched from several starting structures in PBEsol, corrected for its size, and set against HSE06's band edges", "program": "VASP 6.6.1, with our DFT code for the band edges and the permittivity, and pydefect 0.10.1 for the correction", "known_error": "Hydrogen's levels were 0.07 eV from measured ones on average in eight semiconductors; formation energies were 0.5 eV off for Schottky and Frenkel pairs, nearly all in halides, and a like calculation of neutral oxygen vacancies was 0.8 eV off."}, "notes": ["Charges from +1 to −1 were calculated, in a supercell of 48 atoms whose images lie 9.8 Å apart. There, at one mean-value k-point, away from Γ, VASP relaxed twelve defect structures with PBEsol, and then, with r²SCAN+rVV10, the best at each charge that the defect held. A relaxation stops, often at its first step in the second functional, once it is predicted to gain under 4 meV more in the first or 8 meV in the second, and that gain is counted. One that runs out of steps may have up to 50 meV left. The size correction (after Kumagai and Oba) uses a static permittivity of 9.7 to 14.4 by axis.", "H₂ is taken as no richer than at 1000 K and 1 bar, and all else is at 0 K.", "Only its likeliest places were calculated, so a lower one may have been missed. Only the nearest neighbours are listed, so longer bonds may be left out."], "caution": "The crystal's structure or ground state is in some doubt; see the notes after the results.", "structure": {"cell": {"a": 7.794, "c": 5.924}, "sites": [["Sr", "3f", 0.3618, 0, 0], ["Ca", "3g", 0.6927, 0, 0.5], ["P", "2e", 0, 0, 0.194], ["P", "4h", "1/3", "2/3", 0.3093]], "relaxed_in": "r²SCAN+rVV10", "starting_structure": "a calculated one, made by putting other elements into a structure from the Materials Project or the Crystallography Open Database and relaxing it with the learned potential PET-OMat"}, "values": {"host_band_gap_eV": 1.14, "stable_charges": [1, -1], "transition_levels": [{"charges": "+1/-1", "above_valence_band_eV": 0.18, "below_conduction_band_eV": 0.95}], "formation_energy_with_fermi_level_at_valence_band_top_eV": {"+1": 0.83, "-1": 1.19}, "formation_energy_with_fermi_level_in_mid_gap_eV": 0.63, "growth_for_these_energies": {"favours_the_defect": "most", "chemical_potentials_from_elements_at_0_K_eV": {"H": -0.71}, "in_equilibrium_with": ["H₂ gas at 1000 K and 1 bar"]}}, "ground_state": {"method": "r²SCAN+rVV10", "program": "our DFT code", "energy_above_hull_meV_per_atom": 0, "magnetic_order": "none"}, "notes_on_the_results": {"notes": ["Aligned by the mean electrostatic potential, HSE06's valence-band top lies 0.24 eV below r²SCAN+rVV10's, and its conduction-band bottom 0.19 eV above r²SCAN+rVV10's, whose gap is 0.71 eV with the supercell's settings. Unless it is said below, a deep level stays put while those edges move, so its depth changes by that edge's shift.", "The level (+1/−1) takes more than one electron at once (negative U), and there the charge 0 lies 0.12 eV higher by a hydrogen-like estimate.", "At a charge of +1, it has 1 P at 1.46 Å. At a charge of −1, it has 2 P at 1.71 to 1.73 Å.", "The remaining notes are on the crystal's structure and ground state.", "At its size, the gap in r²SCAN+rVV10 is typically 20 to 40% too narrow, by our tests, and can be under half the real one."]}, "run_times": {"this_property": ["Our DFT code, r²SCAN single point, 2 runs (12 atoms): 8 s (36 k-points) and 18 s (175 k-points) on 4 vCPUs (AMD EPYC).", "Our DFT code, r²SCAN single point with band energies (12 atoms, 96 k-points, bands at 65 k-points): 12 s on 16 vCPUs (AMD EPYC).", "Our DFT code, r²SCAN single point with band energies, 2 runs (12 atoms, 96 k-points): 12 s (bands at 6 k-points) and 19 s (bands at 22 k-points) on 4 vCPUs (AMD EPYC).", "Our DFT code, HSE06 single point with band energies (12 atoms, 80 k-points, bands at 6 k-points): 1.9 min on 16 vCPUs (Intel Xeon).", "Our DFT code, r²SCAN single point with band energies (12 atoms, 80 k-points, bands at 4 k-points): 12 s on 4 vCPUs (Intel Xeon).", "Our DFT code, r²SCAN DFPT Γ-point phonons, permittivity and Born charges with their ground state (12 atoms, 96 k-points, further k-points of its own for the field's response): 1.7 min on 16 vCPUs (Intel Xeon).", "pydefect, finite-size charge corrections, 16 runs: 1 to 3 s each on 4 vCPUs, summing to 34 s.", "Its runs, timed or not, include those on the perfect crystal, and any on an element, but not those behind its hull of competing phases."]}}